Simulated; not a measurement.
{"formula": "NaIrTl2H6", "space_group": "P-3m1", "property": "Mössbauer parameters", "of": {"nucleus": "193Ir"}, "method": {"name": "r²SCAN", "program": "dft", "known_error": "These runs use's own PAW data, which differ from the ground state's."}, "notes": ["Spin–orbit coupling is left out, which can move the gradients at and beside Ir and Tl. In our tests it moved some heavy elements' by next to nothing, and Bi's in Bi₂Se₃ by over half.", "The remaining notes are on the crystal's structure and ground state.", "The gap in r²SCAN is typically 20 to 30% too narrow, by our tests."], "values": {"sites": {"Ir": {"isomer_shift_mm_per_s": 0.46, "quadrupole_splitting_mm_per_s": -0.99, "Vzz_1e21_V_per_m2": -6.45, "asymmetry": 0, "Vzz_axis": "along c"}}}, "structure": {"cell": {"a": 5.419, "c": 5.755}, "sites": [["Na", "1a", 0, 0, 0], ["Ir", "1b", 0, 0, 0.5], ["Tl", "2d", "1/3", "2/3", 0.2756], ["H", "6i", 0.1478, 0.8522, 0.6627]], "relaxed_in": "r²SCAN", "starting_structure": "a calculated one from the Alexandria database"}, "ground_state": {"method": "r²SCAN", "program": "dft", "energy_above_hull_meV_per_atom": 52, "magnetic_order": "none"}, "notes_on_the_results": {"notes": ["The parameters are for atoms at rest. Velocities are for the γ ray of 73 keV. The splitting has the sign of eQVzz, for the ground level's tabulated quadrupole moment Q of +751 mb (Stone, IAEA, INDC(NDS)-0833, 2021).", "By Löwdin's projections in the DFT code, Ir's d orbitals hold 8.01 electrons, and dxy + dx²−y² − (dxz + dyz)/2 − dz² is −0.10, with z along the axis of Vzz. These counts move charge from anions to cations, so they compare only between sites with like neighbours, and to about 0.03 electron. A positive imbalance makes Vzz more positive, but uneven p orbitals, which aren't counted, often outweigh it.", "The isomer shift is against Ir metal, from the density at the nucleus by a straight line that is fitted to the measured shifts of 7 sites. So few sites make the known error itself unsure, and five of them are complex ions, which we calculated in salts of our own choice."]}, "run_times": {"this_property": ["r²SCAN single point with electric field gradients (10 atoms, 336 k-points): 18 s on 4 vCPUs (Intel Xeon).", "r²SCAN single point (10 atoms, 336 k-points): 12 s on 4 vCPUs (Intel Xeon).", "Together these used 2.0 vCPU-minutes."]}}